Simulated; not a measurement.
{"formula": "CaZn2Br6·6H2O", "space_group": "C2/m", "property": "Bader charges", "method": {"name": "r²SCAN+rVV10, with Bader's analysis of the density", "program": "our DFT code", "known_error": "In our tests on over 100 crystals, our DFT code's and VASP's mean charges of an element differed by 0.01 e in the median, and by about 0.3 e at most, in perchlorates, where our DFT code's match a calculation with all the electrons."}, "notes": ["Sites are numbered by element in the order of the structure's list, and are given only where an element's atoms differ by 0.05 e or more.", "A Bader charge is not an oxidation state: in a salt it's usually smaller, and in an alloy it also counts how the atoms share the space.", "Our own script averages the atoms' charges, and gives any maximum of the density on a bond between two like atoms of a non-metal or metalloid to those atoms.", "The remaining notes are on the crystal's structure and ground state.", "In a crystal of molecules, the gap in r²SCAN+rVV10 was typically 35 to 45% narrower than by G₀W₀ in our tests."], "caution": "The crystal's structure or ground state is in some doubt; see the notes after the results.", "structure": {"cell": {"a": 13.158, "b": 10.424, "c": 13.333, "beta": 112.78}, "sites": [["Ca", "4i", 0.0483, 0, 0.2074], ["Zn", "4i", 0.2793, 0, 0.6569], ["Zn", "4i", 0.4594, 0, 0.1942], ["O", "4i", 0.1381, 0, 0.9136], ["O", "4i", 0.2392, 0, 0.3191], ["O", "8j", 0.0405, 0.1547, 0.3311], ["O", "8j", 0.1051, 0.1642, 0.121], ["H", "8j", 0.0285, 0.1812, 0.6647], ["H", "8j", 0.076, 0.2504, 0.1134], ["H", "8j", 0.0942, 0.1635, 0.4053], ["H", "8j", 0.182, 0.074, 0.9485], ["H", "8j", 0.1814, 0.1743, 0.129], ["H", "8j", 0.2189, 0.4248, 0.6456], ["Br", "4i", 0.3773, 0, 0.8574], ["Br", "4i", 0.4431, 0, 0.6087], ["Br", "8j", 0.1444, 0.3143, 0.8809], ["Br", "8j", 0.1778, 0.193, 0.5996]], "relaxed_in": "r²SCAN+rVV10", "starting_structure": "a calculated one from the Materials Project"}, "values": {"mean_charges_e": {"Ca": 1.7, "Zn": 1.03, "O": -1.24, "H": 0.61, "Br": -0.6}, "charges_of_unlike_sites_e": {"Br1": -0.57, "Br2": -0.55, "Br3": -0.61, "Br4": -0.61}, "mean_basin_volumes_Å3": {"Ca": 12.4, "Zn": 13.7, "O": 19.9, "H": 2.5, "Br": 38.4}}, "ground_state": {"method": "r²SCAN+rVV10", "program": "our DFT code", "energy_above_hull_meV_per_atom": 12, "magnetic_order": "none"}, "notes_on_the_results": {"notes": ["The remaining notes are on the crystal's structure and ground state.", "The crystal's relaxation moved far from the starting structure."]}, "run_times": {"this_property": ["Our DFT code, r²SCAN+rVV10 single point with Bader charges (54 atoms, 48 k-points): 63 s on 16 vCPUs (Intel Xeon)."]}}